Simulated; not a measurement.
{"fragment": "WO(C2H4)F3", "formula": "WC2H4OF3", "face": "W(110)", "about": "Part of a network of reactions for the thermal atomic layer deposition of W on itself. The slab was cut from the crystal at rev-vdW-DF2's lattice (a = 3.172 Å), and is 6.7 Å thick, with its lowest 50% of atoms held. In rev-vdW-DF2's tests of this slab with Cl, CO and an adatom, a finer k-mesh than the energies' moved an energy of adsorption by up to 0.04 eV (2.1%), a wider cell (where the site was the same) by 0.010 eV (0.5%), and more held layers by 0.02 eV (0.8%), where the percentages are of those energies' mean size.", "method": "Plane-wave PAW DFT. rev-vdW-DF2 made the structures and vibrations, from starts that learned potentials proposed, and r²SCAN+rVV10, optB88-vdW and RPBE are single points on those structures. optB88-vdW is close kin to rev-vdW-DF2, so their agreement shows little, and RPBE has no dispersion, so it binds large fragments too weakly. A star marks what is adsorbed. Each fragment is alone in its cell on a clean face, where a film that grows is crowded and rough. Energies are electronic, with no zero-point energy unless they say so. The slab is W64, with its lowest 32 atoms held, in a cell of 1.14 nm² by 25 Å, with a dipole correction. Its k-mesh is 3×3 for structures and 3×3 for energies, which are extrapolated from a Gaussian smearing of 0.2 eV. Each energy had a search for lower electronic states. rev-vdW-DF2's also tested for a magnet, and the other methods have spin only where it found one. Free molecules and solids were relaxed in rev-vdW-DF2 too, in cells and meshes of their own, and each method has one cutoff for them and the slab. Atoms count as bonded within 1.22 times the sum of their covalent radii plus 0.1 Å, and hollows of different stacking aren't told apart. Wavenumbers are with the slab held still, so by the reduced mass the stretch of a bond to one of its atoms is too low, by up to about half where that atom is much the lighter.", "search": "The learned potential PET-MAD relaxed 112 starts, which were made by docking it at random sites. It then tried 96 changes to the lowest. Another learned potential relaxed 144 more starts. DFT relaxed 3 of the proposed structures.", "known_errors": ["Against 9 binding energies of H, O and small molecules on Ru, Rh and Ir, derived from measurements, the mean absolute error was 0.33 eV (29% of the mean size) in rev-vdW-DF2, 0.49 (43%) in r²SCAN+rVV10, 0.33 (29%) in optB88-vdW and 0.29 (25%) in RPBE. In rev-vdW-DF2, all of them were too strong. RPBE's error is mostly that of NH₃ and two alkanes, which it binds too weakly or not at all. In rev-vdW-DF2, 7 differences between them of over 0.2 eV (0.61 on average) were 25% off, and 100% had the right sign. So rev-vdW-DF2 missed our pass mark (0.2 eV and 25%, with differences under 50% off and 85% right in sign). Trends between faces are barely tested. No measured case had a halogen, a precursor or a large ligand, or was on Mo or a compound.", "In all 26 whole reactions that were checked against tabulated enthalpies (of metal halides, carbonyls and RuO₄), all four methods put the way from the gaseous precursor to the film too far uphill, by a mean 1.6 to 1.9 eV a molecule (47% to 57% of the mean size). Their spread doesn't show this error, and how it's shared among the steps is unknown.", "A random 75 early fragments were searched again, about three times as hard and from another seed. In rev-vdW-DF2 that found a state over 0.1 eV lower (3% of a mean formation energy) in 6 of them, by at most 0.8 eV. The larger ones among them had had about 50 to 65 starts on PET-MAD, where later ones have 112."], "first_starts_that_became_something_else_on_PET-MAD": {"WO(C2H4)F2* + F*": 24, "WO(C2H4)F* + 2 F*": 5, "W(C2H4)F3* + O*": 4, "WO(CH2CH)F3* + H*": 3, "others": 2}, "formation_energy_eV": {"reaction": "W(solid) + 2 CH4(g) + 3 HF(g) + H2O(g) → WO(C2H4)F3* + 4.5 H2(g)", "rev-vdW-DF2": -3.25, "r²SCAN+rVV10": -3.71, "optB88-vdW": -3.5, "RPBE": -1.16, "range": "2.55 eV, 88% of their mean size (0.46 eV without RPBE)", "signs": "agree"}, "in_rev-vdW-DF2": {"bonded": "W to 4 W; C to 1 W; C to 3 W; H to 1 W (×2); F to 1 W (×2); O to 1 W", "bonds_to_the_slab_Å": {"W1–W(s)": [2.65, 2.69, 2.85, 3.05], "C2–W(s)": [2.41], "C5–W(s)": [2.28, 2.34, 2.35], "H6–W(s)": [2.08], "H7–W(s)": [2.06], "F8–W(s)": [2.17], "F9–W(s)": [2.08], "O11–W(s)": [2.01]}, "own_bonds_Å": {"W1–C2": 2.25, "C2–C5": 1.52, "C5–H6": 1.15, "C5–H7": 1.15, "W1–F8": 2.06, "W1–F9": 2.18, "W1–F10": 1.94, "W1–O11": 1.84}, "bader_charge_e": -1.89, "bader_charges_e": {"W1": 1.89, "C2": -0.39, "C5": -0.52, "F8": -0.68, "F9": -0.71, "F10": -0.64, "O11": -0.98}, "work_function_eV": {"clean": 5.02, "with_it": 5.44}, "d_band_centre_of_the_bonded_atoms_when_clean_eV": 0.0, "largest_move_of_a_slab_atom_Å": 0.19, "wavenumbers_cm-1": "83 93 110 130 146 160 178 196 229 275 299 328 337 366 416 440 446 466 568 612 661 672 916 1048 1100 1131 1183 1302 1363 2381 2424 2913 2995", "poses_and_their_eV_above_it_on_the_structures_mesh": [["W to 4 W; C to 1 W; C to 3 W; H to 1 W (×2); F to 1 W (×2); O to 1 W", 0.0], ["W to 4 W; C to 1 W; C to 3 W; H to 1 W (×2); F to 1 W (×2); O to 3 W", 0.23]], "structure_Å": "W1 0.00 0.00 2.11; C2 -1.46 -1.68 2.46; H3 -1.87 -1.04 3.27; H4 -0.90 -2.51 2.92; C5 -2.65 -2.18 1.64; H6 -3.58 -1.61 2.00; H7 -2.87 -3.26 1.98; F8 0.96 1.82 2.18; F9 -1.77 1.28 2.23; F10 -0.10 0.24 4.03; O11 1.52 -1.04 2.18; W(s) -1.10 -1.32 0.10; W(s) -1.92 1.35 0.15; W(s) 1.71 -1.22 0.19; W(s) 0.86 1.47 0.03; W(s) -2.84 -3.84 0.00; W(s) -3.87 -1.20 -0.01"}, "run_times": ["a search for a fragment's poses with the learned potential PET-MAD (75 atoms): 863 s on 16 vCPUs (Intel Xeon).", "relaxations with a learned potential, and not DFT (75 atoms): 20 s on one shared H100.", "rev-vdW-DF2 relaxation of a slab, 4 runs (64 to 75 atoms): 78 to 573 s each on 16 vCPUs (AMD EPYC, Intel Xeon).", "rev-vdW-DF2 single point on a slab, with a search for lower electronic states, 3 runs (64 to 75 atoms): 122 to 1,040 s each on 16 vCPUs (AMD EPYC, Intel Xeon).", "r²SCAN+rVV10 single point on a slab, with a search for lower electronic states, 2 runs (64 to 75 atoms): 151 to 160 s each on 16 vCPUs (AMD EPYC).", "optB88-vdW single point on a slab, with a search for lower electronic states, 2 runs (64 to 75 atoms): 45 to 66 s each on 16 vCPUs (AMD EPYC, Intel Xeon).", "RPBE single point on a slab, with a search for lower electronic states, 2 runs (64 to 75 atoms): 29 to 53 s each on 16 vCPUs (AMD EPYC, Intel Xeon).", "rev-vdW-DF2 force constants of an adsorbate by finite differences in the DFT code, 2 runs (75 atoms): 767 to 1,327 s each on 16 vCPUs (AMD EPYC, Intel Xeon)."]}